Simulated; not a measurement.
{"formula": "RbH2PO3Se", "space_group": "Cm", "property": "spin–orbit splittings at the band edges", "method": {"name": "r²SCAN with spin–orbit coupling", "program": "dft", "known_error": "In our tests on 11 semiconductors with no atom heavier than tellurium, r²SCAN's split-off energies were typically 5% under the measured ones (in Carrier and Wei, arXiv:cond-mat/0403409), while its gaps are usually too narrow, and its spin splittings have had only one test against measurement (Sakano et al., arXiv:1205.3005)."}, "notes": ["The bands, and so the gap, were made self-consistent with spin–orbit coupling, with no atom moved.", "Coordinates of k are in the reciprocal axes of the conventional cell.", "The remaining notes are on the crystal's structure and ground state.", "The gap in r²SCAN is typically 20 to 30% too narrow, by our tests."], "structure": {"cell": {"a": 6.659, "b": 6.497, "c": 6.216, "beta": 107.3}, "sites": [["Rb", "2a", 0, 0, 0], ["H", "4b", 0.1661, 0.1997, 0.5883], ["P", "2a", 0.4943, 0, 0.5156], ["O", "2a", 0.2645, 0, 0.5116], ["O", "4b", 0.1048, 0.3097, 0.665], ["Se", "2a", 0.55, 0, 0.1955]], "relaxed_in": "r²SCAN", "starting_structure": "a calculated one from the Alexandria database"}, "values": {"r²SCAN_gap_without_the_coupling_eV": 4.47, "r²SCAN_gap_with_the_coupling_eV": 4.36, "valence_top_at": "near k = (0, 0.04, 0.5)", "conduction_bottom_at": "Γ", "valence_spin_splitting_meV": 16, "valence_spin_splitting_coefficient_α_eV_Å": 0.19, "conduction_spin_splitting_meV": 0, "conduction_spin_splitting_coefficient_α_eV_Å": 0.07}, "ground_state": {"method": "r²SCAN", "program": "dft", "energy_above_hull_meV_per_atom": 0, "magnetic_order": "none"}, "notes_on_the_results": {"notes": ["Without the coupling, neither edge is a threefold level that lies clear of the other bands, so no split-off energy is given.", "Spins at the valence edge: the band's two branches lie 16 meV apart. The edge lies 0.040 Å⁻¹ from the zone-boundary point k = (0, 0, 0.5), where time reversal makes them meet, and 4.8 meV higher than the band there. Near that point they part by 2αk, with a linear coefficient α of 0.19 eV Å along [0 1 0] and next to nothing across it. The spins keep mostly to one axis, roughly along [0 0 1]. Their component along it makes up 100% of their squared length, with each direction of k weighted by its splitting squared. Rashba's pattern makes up 50% of the spins' squared length, with the same weights.", "Spins at the conduction edge: the band's two branches lie within 1 meV of each other. Near Γ they part by 2αk, with a linear coefficient α of 0.07 eV Å roughly across [1 0 −3] and next to nothing along it. The spins circle round the point at right angles to k, in Rashba's pattern. Their component along any one axis makes up at most 54% of their squared length, with each direction of k weighted by its splitting squared. Rashba's pattern makes up 100% of the spins' squared length, with the same weights."]}, "run_times": {"this_property": ["r²SCAN+SOC single point with band energies (8 atoms, 75 k-points, with a search for the band edges over many further k-points): 22 s on 16 vCPUs (Intel Xeon)."]}}